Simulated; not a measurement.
{"formula": "BaTb2ZnO5", "space_group": "Pnma", "property": "shifts of the vibrations at Γ with pressure", "method": {"name": "harmonic modes at Γ, from force constants by perturbation theory in r²SCAN, in cells with 2% less and more volume, with the shape and atoms relaxed", "program": "Our DFT code, with our own scripts for the modes and their slopes", "known_error": "In our tests on 14 insulators without moments, half of 62 measured slopes, all under 10 cm⁻¹ per GPa, were met within 0.4, and nine in ten within 1.1."}, "notes": ["A Grüneisen parameter is −d ln ν/d ln V, and a slope is that times the frequency over the bulk modulus, both at zero pressure and 0 K.", "In our tests, two codes' Grüneisen parameters differed by up to 0.15 for lines above 170 cm⁻¹, and mostly by up to 0.4 for those from 90 to 150, and none under 90 was compared. For a line near 90 cm⁻¹ that pressure softens fast, they were −5.9 and −4.4.", "Polar modes are taken at their transverse frequencies.", "Our tests of these vibrations against measurement had no crystal with a partly filled 4f shell in the core.", "The remaining notes are on the crystal's structure and ground state.", "Tb is calculated as trivalent, with its 4f electrons held in the core, so their moment and levels are left out. Its PAW file is pslibrary's, regenerated with an added f projector that was set by agreement with VASP.", "Tb's filled 4f level can really lie above the anions' bands, and narrow the gap greatly.", "The gap in r²SCAN is usually too narrow, unless a real 4f level lies inside it."], "structure": {"cell": {"a": 12.373, "b": 5.727, "c": 7.092}, "sites": [["Ba", "4c", 0.1, 0.25, 0.0768], ["Tb", "4c", 0.2077, 0.25, 0.6197], ["Tb", "4c", 0.4254, 0.25, 0.9], ["Zn", "4c", 0.3495, 0.25, 0.309], ["O", "4c", 0.3997, 0.25, 0.5727], ["O", "8d", 0.0657, 0.5037, 0.6665], ["O", "8d", 0.2248, 0.0022, 0.3572]], "relaxed_in": "r²SCAN", "starting_structure": "a measured one from the Crystallography Open Database"}, "values": {"highest_mode_slope_cm-1_per_GPa": 5.9, "highest_mode_gruneisen_parameter": 1.36, "least_gruneisen_parameter_of_modes_from_50_cm-1": 0.84, "modes": [{"frequency_cm-1": 54, "symmetry": "B3g", "allowed_in": "Raman", "gruneisen_parameter": 2.9, "slope_cm-1_per_GPa": 1.1, "kinetic_energy_and_motion": "Tb 51%, Ba 20%, O 20%"}, {"frequency_cm-1": 57, "symmetry": "Au", "allowed_in": "neither Raman nor infrared", "gruneisen_parameter": 3.6, "slope_cm-1_per_GPa": 1.5, "kinetic_energy_and_motion": "Tb 57%, Ba 21%"}, {"frequency_cm-1": 60, "symmetry": "Ag", "allowed_in": "Raman", "gruneisen_parameter": 2.9, "slope_cm-1_per_GPa": 1.2, "kinetic_energy_and_motion": "Ba 55%, Tb 34%"}, {"frequency_cm-1": 71, "symmetry": "B3u", "allowed_in": "infrared", "gruneisen_parameter": 3.4, "slope_cm-1_per_GPa": 1.7, "kinetic_energy_and_motion": "Ba 73%, Tb 23%"}, {"frequency_cm-1": 74, "symmetry": "B2g", "allowed_in": "Raman", "gruneisen_parameter": 3.5, "slope_cm-1_per_GPa": 1.9, "kinetic_energy_and_motion": "Ba 89%"}, {"frequency_cm-1": 83, "symmetry": "Au", "allowed_in": "neither Raman nor infrared", "gruneisen_parameter": 2.7, "slope_cm-1_per_GPa": 1.6, "kinetic_energy_and_motion": "Ba 67%, Tb 26%"}, {"frequency_cm-1": 87, "symmetry": "B3u", "allowed_in": "infrared", "gruneisen_parameter": 2.8, "slope_cm-1_per_GPa": 1.8, "kinetic_energy_and_motion": "Ba 67%, Tb 29%"}, {"frequency_cm-1": 91, "symmetry": "Ag", "allowed_in": "Raman", "gruneisen_parameter": 2.3, "slope_cm-1_per_GPa": 1.5, "kinetic_energy_and_motion": "Ba 80%, Zn 17%"}, {"frequency_cm-1": 93, "symmetry": "B1u", "allowed_in": "infrared", "gruneisen_parameter": 2.8, "slope_cm-1_per_GPa": 1.9, "kinetic_energy_and_motion": "Ba 78%"}, {"frequency_cm-1": 93, "symmetry": "B2u", "allowed_in": "infrared", "gruneisen_parameter": 2.8, "slope_cm-1_per_GPa": 1.9, "kinetic_energy_and_motion": "Ba 56%, O 28%"}, {"frequency_cm-1": 95, "symmetry": "B1g", "allowed_in": "Raman", "gruneisen_parameter": 2.5, "slope_cm-1_per_GPa": 1.7, "kinetic_energy_and_motion": "Ba 76%"}, {"frequency_cm-1": 96, "symmetry": "B1u", "allowed_in": "infrared", "gruneisen_parameter": 2.5, "slope_cm-1_per_GPa": 1.7, "kinetic_energy_and_motion": "Ba 77%"}, {"frequency_cm-1": 98, "symmetry": "B1g", "allowed_in": "Raman", "gruneisen_parameter": 2.0, "slope_cm-1_per_GPa": 1.4, "kinetic_energy_and_motion": "Tb 50%, Zn 31%, O 16%"}, {"frequency_cm-1": 102, "symmetry": "Ag", "allowed_in": "Raman", "gruneisen_parameter": 1.8, "slope_cm-1_per_GPa": 1.3, "kinetic_energy_and_motion": "Tb 44%, Ba 41%"}, {"frequency_cm-1": 104, "symmetry": "B2g", "allowed_in": "Raman", "gruneisen_parameter": 2.5, "slope_cm-1_per_GPa": 1.9, "kinetic_energy_and_motion": "Ba 81%"}, {"frequency_cm-1": 109, "symmetry": "B3g", "allowed_in": "Raman", "gruneisen_parameter": 2.8, "slope_cm-1_per_GPa": 2.2, "kinetic_energy_and_motion": "Ba 66%, O 24%"}, {"frequency_cm-1": 111, "symmetry": "B1g", "allowed_in": "Raman", "gruneisen_parameter": 2.0, "slope_cm-1_per_GPa": 1.6, "kinetic_energy_and_motion": "O 52%, Tb 28%"}, {"frequency_cm-1": 113, "symmetry": "B3u", "allowed_in": "infrared", "gruneisen_parameter": 1.3, "slope_cm-1_per_GPa": 1.0, "kinetic_energy_and_motion": "Tb 69%, Zn 15%"}, {"frequency_cm-1": 114, "symmetry": "Au", "allowed_in": "neither Raman nor infrared", "gruneisen_parameter": 1.6, "slope_cm-1_per_GPa": 1.3, "kinetic_energy_and_motion": "O 62%, Zn 23%"}, {"frequency_cm-1": 115, "symmetry": "B2u", "allowed_in": "infrared", "gruneisen_parameter": 1.5, "slope_cm-1_per_GPa": 1.3, "kinetic_energy_and_motion": "O 57%, Tb 22%, Ba 21%"}, {"frequency_cm-1": 117, "symmetry": "Ag", "allowed_in": "Raman", "gruneisen_parameter": 1.4, "slope_cm-1_per_GPa": 1.1, "kinetic_energy_and_motion": "Tb 92%"}, {"frequency_cm-1": 123, "symmetry": "B2g", "allowed_in": "Raman", "gruneisen_parameter": 1.6, "slope_cm-1_per_GPa": 1.4, "kinetic_energy_and_motion": "Tb 75%, Zn 15%"}, {"frequency_cm-1": 130, "symmetry": "B3g", "allowed_in": "Raman", "gruneisen_parameter": 1.3, "slope_cm-1_per_GPa": 1.2, "kinetic_energy_and_motion": "O 75%; turns ZnO₅ groups"}, {"frequency_cm-1": 135, "symmetry": "B2g", "allowed_in": "Raman", "gruneisen_parameter": 1.5, "slope_cm-1_per_GPa": 1.4, "kinetic_energy_and_motion": "Tb 89%"}, {"frequency_cm-1": 136, "symmetry": "B1u", "allowed_in": "infrared", "gruneisen_parameter": 1.3, "slope_cm-1_per_GPa": 1.2, "kinetic_energy_and_motion": "Tb 89%"}, {"frequency_cm-1": 136, "symmetry": "B2g", "allowed_in": "Raman", "gruneisen_parameter": 1.8, "slope_cm-1_per_GPa": 1.8, "kinetic_energy_and_motion": "Tb 77%"}, {"frequency_cm-1": 139, "symmetry": "B2u", "allowed_in": "infrared", "gruneisen_parameter": 1.6, "slope_cm-1_per_GPa": 1.6, "kinetic_energy_and_motion": "Tb 77%, O 22%"}, {"frequency_cm-1": 140, "symmetry": "Ag", "allowed_in": "Raman", "gruneisen_parameter": 1.5, "slope_cm-1_per_GPa": 1.5, "kinetic_energy_and_motion": "Tb 87%"}, {"frequency_cm-1": 144, "symmetry": "B1u", "allowed_in": "infrared", "gruneisen_parameter": 1.6, "slope_cm-1_per_GPa": 1.7, "kinetic_energy_and_motion": "Tb 85%"}, {"frequency_cm-1": 145, "symmetry": "Au", "allowed_in": "neither Raman nor infrared", "gruneisen_parameter": 2.3, "slope_cm-1_per_GPa": 2.4, "kinetic_energy_and_motion": "Tb 58%, O 32%"}, {"frequency_cm-1": 154, "symmetry": "B3u", "allowed_in": "infrared", "gruneisen_parameter": 2.2, "slope_cm-1_per_GPa": 2.4, "kinetic_energy_and_motion": "Tb 39%, Zn 30%, Ba 23%"}, {"frequency_cm-1": 155, "symmetry": "B1u", "allowed_in": "infrared", "gruneisen_parameter": 1.3, "slope_cm-1_per_GPa": 1.4, "kinetic_energy_and_motion": "Tb 78%, Zn 18%"}, {"frequency_cm-1": 157, "symmetry": "B1g", "allowed_in": "Raman", "gruneisen_parameter": 1.7, "slope_cm-1_per_GPa": 1.9, "kinetic_energy_and_motion": "Tb 55%, O 30%"}, {"frequency_cm-1": 158, "symmetry": "B3g", "allowed_in": "Raman", "gruneisen_parameter": 1.5, "slope_cm-1_per_GPa": 1.8, "kinetic_energy_and_motion": "Tb 64%, Zn 31%"}, {"frequency_cm-1": 160, "symmetry": "B2g", "allowed_in": "Raman", "gruneisen_parameter": 1.5, "slope_cm-1_per_GPa": 1.7, "kinetic_energy_and_motion": "Zn 56%, Tb 34%"}, {"frequency_cm-1": 171, "symmetry": "B1u", "allowed_in": "infrared", "gruneisen_parameter": 1.44, "slope_cm-1_per_GPa": 1.8, "kinetic_energy_and_motion": "Zn 76%"}, {"frequency_cm-1": 174, "symmetry": "B3u", "allowed_in": "infrared", "gruneisen_parameter": 1.26, "slope_cm-1_per_GPa": 1.6, "kinetic_energy_and_motion": "Tb 67%, Zn 28%"}, {"frequency_cm-1": 177, "symmetry": "Ag", "allowed_in": "Raman", "gruneisen_parameter": 1.38, "slope_cm-1_per_GPa": 1.8, "kinetic_energy_and_motion": "Tb 69%, Zn 27%"}, {"frequency_cm-1": 181, "symmetry": "B2u", "allowed_in": "infrared", "gruneisen_parameter": 1.96, "slope_cm-1_per_GPa": 2.6, "kinetic_energy_and_motion": "Zn 75%, Tb 19%"}, {"frequency_cm-1": 181, "symmetry": "B3g", "allowed_in": "Raman", "gruneisen_parameter": 3.34, "slope_cm-1_per_GPa": 4.3, "kinetic_energy_and_motion": "Zn 42%, Tb 33%, O 22%"}, {"frequency_cm-1": 189, "symmetry": "B3g", "allowed_in": "Raman", "gruneisen_parameter": 2.55, "slope_cm-1_per_GPa": 3.5, "kinetic_energy_and_motion": "O 75%, Tb 20%"}, {"frequency_cm-1": 190, "symmetry": "Ag", "allowed_in": "Raman", "gruneisen_parameter": 1.59, "slope_cm-1_per_GPa": 2.2, "kinetic_energy_and_motion": "Zn 51%, Tb 28%"}, {"frequency_cm-1": 191, "symmetry": "B3u", "allowed_in": "infrared", "gruneisen_parameter": 1.53, "slope_cm-1_per_GPa": 2.1, "kinetic_energy_and_motion": "Tb 59%, Zn 24%"}, {"frequency_cm-1": 193, "symmetry": "B2g", "allowed_in": "Raman", "gruneisen_parameter": 1.27, "slope_cm-1_per_GPa": 1.8, "kinetic_energy_and_motion": "Tb 62%, Zn 27%"}, {"frequency_cm-1": 197, "symmetry": "B1g", "allowed_in": "Raman", "gruneisen_parameter": 1.74, "slope_cm-1_per_GPa": 2.5, "kinetic_energy_and_motion": "O 55%, Tb 24%, Zn 18%"}, {"frequency_cm-1": 200, "symmetry": "Au", "allowed_in": "neither Raman nor infrared", "gruneisen_parameter": 1.83, "slope_cm-1_per_GPa": 2.6, "kinetic_energy_and_motion": "O 35%, Zn 33%, Tb 28%"}, {"frequency_cm-1": 216, "symmetry": "B2u", "allowed_in": "infrared", "gruneisen_parameter": 2.32, "slope_cm-1_per_GPa": 3.6, "kinetic_energy_and_motion": "O 91%"}, {"frequency_cm-1": 226, "symmetry": "Au", "allowed_in": "neither Raman nor infrared", "gruneisen_parameter": 2.79, "slope_cm-1_per_GPa": 4.5, "kinetic_energy_and_motion": "O 90%; stretches Tb–O"}, {"frequency_cm-1": 236, "symmetry": "B2g", "allowed_in": "Raman", "gruneisen_parameter": 1.19, "slope_cm-1_per_GPa": 2.0, "kinetic_energy_and_motion": "Zn 68%, Tb 22%"}, {"frequency_cm-1": 241, "symmetry": "B3u", "allowed_in": "infrared", "gruneisen_parameter": 1.41, "slope_cm-1_per_GPa": 2.4, "kinetic_energy_and_motion": "Zn 55%, Tb 32%"}, {"frequency_cm-1": 247, "symmetry": "Ag", "allowed_in": "Raman", "gruneisen_parameter": 1.15, "slope_cm-1_per_GPa": 2.0, "kinetic_energy_and_motion": "Zn 57%, Tb 33%"}, {"frequency_cm-1": 252, "symmetry": "B1u", "allowed_in": "infrared", "gruneisen_parameter": 1.14, "slope_cm-1_per_GPa": 2.1, "kinetic_energy_and_motion": "Zn 55%, Tb 33%"}, {"frequency_cm-1": 257, "symmetry": "B1g", "allowed_in": "Raman", "gruneisen_parameter": 0.85, "slope_cm-1_per_GPa": 1.6, "kinetic_energy_and_motion": "O 54%, Tb 23%, Zn 21%"}, {"frequency_cm-1": 262, "symmetry": "Au", "allowed_in": "neither Raman nor infrared", "gruneisen_parameter": 0.84, "slope_cm-1_per_GPa": 1.6, "kinetic_energy_and_motion": "O 75%; bends ZnO₅ groups"}, {"frequency_cm-1": 266, "symmetry": "Ag", "allowed_in": "Raman", "gruneisen_parameter": 1.14, "slope_cm-1_per_GPa": 2.2, "kinetic_energy_and_motion": "O 89%; bends ZnO₅ groups"}, {"frequency_cm-1": 267, "symmetry": "B1u", "allowed_in": "infrared", "gruneisen_parameter": 1.23, "slope_cm-1_per_GPa": 2.4, "kinetic_energy_and_motion": "O 87%; bends ZnO₅ groups"}, {"frequency_cm-1": 267, "symmetry": "B2g", "allowed_in": "Raman", "gruneisen_parameter": 1.7, "slope_cm-1_per_GPa": 3.3, "kinetic_energy_and_motion": "O 91%; turns ZnO₅ groups"}, {"frequency_cm-1": 272, "symmetry": "B3u", "allowed_in": "infrared", "gruneisen_parameter": 1.43, "slope_cm-1_per_GPa": 2.8, "kinetic_energy_and_motion": "O 76%; stretches Tb–O"}, {"frequency_cm-1": 275, "symmetry": "B2u", "allowed_in": "infrared", "gruneisen_parameter": 1.69, "slope_cm-1_per_GPa": 3.4, "kinetic_energy_and_motion": "O 95%; stretches Tb–O"}, {"frequency_cm-1": 278, "symmetry": "B2u", "allowed_in": "infrared", "gruneisen_parameter": 2.3, "slope_cm-1_per_GPa": 4.6, "kinetic_energy_and_motion": "O 94%; stretches Tb–O"}, {"frequency_cm-1": 287, "symmetry": "Ag", "allowed_in": "Raman", "gruneisen_parameter": 1.78, "slope_cm-1_per_GPa": 3.7, "kinetic_energy_and_motion": "O 93%; stretches Tb–O"}, {"frequency_cm-1": 288, "symmetry": "B3g", "allowed_in": "Raman", "gruneisen_parameter": 1.69, "slope_cm-1_per_GPa": 3.5, "kinetic_energy_and_motion": "O 94%; stretches Tb–O"}, {"frequency_cm-1": 294, "symmetry": "B1g", "allowed_in": "Raman", "gruneisen_parameter": 2.03, "slope_cm-1_per_GPa": 4.3, "kinetic_energy_and_motion": "O 94%; stretches Tb–O"}, {"frequency_cm-1": 296, "symmetry": "B1u", "allowed_in": "infrared", "gruneisen_parameter": 2.0, "slope_cm-1_per_GPa": 4.3, "kinetic_energy_and_motion": "O 80%; stretches Tb–O"}, {"frequency_cm-1": 301, "symmetry": "Au", "allowed_in": "neither Raman nor infrared", "gruneisen_parameter": 2.28, "slope_cm-1_per_GPa": 4.9, "kinetic_energy_and_motion": "O 92%; stretches Tb–O"}, {"frequency_cm-1": 309, "symmetry": "B3g", "allowed_in": "Raman", "gruneisen_parameter": 2.05, "slope_cm-1_per_GPa": 4.6, "kinetic_energy_and_motion": "O 89%; bends ZnO₅ groups"}, {"frequency_cm-1": 313, "symmetry": "B1g", "allowed_in": "Raman", "gruneisen_parameter": 1.8, "slope_cm-1_per_GPa": 4.1, "kinetic_energy_and_motion": "O 93%; bends ZnO₅ groups"}, {"frequency_cm-1": 321, "symmetry": "B3u", "allowed_in": "infrared", "gruneisen_parameter": 1.96, "slope_cm-1_per_GPa": 4.5, "kinetic_energy_and_motion": "O 86%; stretches Tb–O"}, {"frequency_cm-1": 338, "symmetry": "Au", "allowed_in": "neither Raman nor infrared", "gruneisen_parameter": 1.53, "slope_cm-1_per_GPa": 3.7, "kinetic_energy_and_motion": "O 99%; stretches Tb–O"}, {"frequency_cm-1": 340, "symmetry": "B3g", "allowed_in": "Raman", "gruneisen_parameter": 1.62, "slope_cm-1_per_GPa": 4.0, "kinetic_energy_and_motion": "O 99%; stretches Zn–O antisymmetrically"}, {"frequency_cm-1": 342, "symmetry": "B3u", "allowed_in": "infrared", "gruneisen_parameter": 1.42, "slope_cm-1_per_GPa": 3.5, "kinetic_energy_and_motion": "O 83%; bends ZnO₅ groups"}, {"frequency_cm-1": 345, "symmetry": "B2u", "allowed_in": "infrared", "gruneisen_parameter": 2.17, "slope_cm-1_per_GPa": 5.4, "kinetic_energy_and_motion": "O 94%; stretches Zn–O antisymmetrically"}, {"frequency_cm-1": 347, "symmetry": "B1g", "allowed_in": "Raman", "gruneisen_parameter": 2.26, "slope_cm-1_per_GPa": 5.7, "kinetic_energy_and_motion": "O 99%; stretches Tb–O"}, {"frequency_cm-1": 348, "symmetry": "Ag", "allowed_in": "Raman", "gruneisen_parameter": 1.91, "slope_cm-1_per_GPa": 4.8, "kinetic_energy_and_motion": "O 96%; stretches Tb–O"}, {"frequency_cm-1": 352, "symmetry": "B2g", "allowed_in": "Raman", "gruneisen_parameter": 0.93, "slope_cm-1_per_GPa": 2.3, "kinetic_energy_and_motion": "O 99%; bends ZnO₅ groups"}, {"frequency_cm-1": 352, "symmetry": "B1u", "allowed_in": "infrared", "gruneisen_parameter": 1.47, "slope_cm-1_per_GPa": 3.7, "kinetic_energy_and_motion": "O 98%; bends ZnO₅ groups"}, {"frequency_cm-1": 376, "symmetry": "B2u", "allowed_in": "infrared", "gruneisen_parameter": 1.89, "slope_cm-1_per_GPa": 5.1, "kinetic_energy_and_motion": "O 100%; bends ZnO₅ groups"}, {"frequency_cm-1": 383, "symmetry": "B3g", "allowed_in": "Raman", "gruneisen_parameter": 1.6, "slope_cm-1_per_GPa": 4.4, "kinetic_energy_and_motion": "O 100%; bends ZnO₅ groups"}, {"frequency_cm-1": 389, "symmetry": "B3u", "allowed_in": "infrared", "gruneisen_parameter": 0.93, "slope_cm-1_per_GPa": 2.6, "kinetic_energy_and_motion": "O 98%; bends ZnO₅ groups"}, {"frequency_cm-1": 389, "symmetry": "Au", "allowed_in": "neither Raman nor infrared", "gruneisen_parameter": 2.29, "slope_cm-1_per_GPa": 6.4, "kinetic_energy_and_motion": "O 99%; stretches Tb–O"}, {"frequency_cm-1": 395, "symmetry": "B1g", "allowed_in": "Raman", "gruneisen_parameter": 1.97, "slope_cm-1_per_GPa": 5.6, "kinetic_energy_and_motion": "O 99%; stretches Tb–O"}, {"frequency_cm-1": 396, "symmetry": "B1u", "allowed_in": "infrared", "gruneisen_parameter": 1.54, "slope_cm-1_per_GPa": 4.4, "kinetic_energy_and_motion": "O 97%; stretches Tb–O"}, {"frequency_cm-1": 411, "symmetry": "Ag", "allowed_in": "Raman", "gruneisen_parameter": 1.17, "slope_cm-1_per_GPa": 3.5, "kinetic_energy_and_motion": "O 98%; bends ZnO₅ groups"}, {"frequency_cm-1": 422, "symmetry": "B2g", "allowed_in": "Raman", "gruneisen_parameter": 0.89, "slope_cm-1_per_GPa": 2.7, "kinetic_energy_and_motion": "O 94%; bends ZnO₅ groups"}, {"frequency_cm-1": 426, "symmetry": "B2u", "allowed_in": "infrared", "gruneisen_parameter": 1.83, "slope_cm-1_per_GPa": 5.6, "kinetic_energy_and_motion": "O 99%; stretches Tb–O"}, {"frequency_cm-1": 431, "symmetry": "Au", "allowed_in": "neither Raman nor infrared", "gruneisen_parameter": 1.91, "slope_cm-1_per_GPa": 5.9, "kinetic_energy_and_motion": "O 98%; stretches Zn–O antisymmetrically"}, {"frequency_cm-1": 449, "symmetry": "Ag", "allowed_in": "Raman", "gruneisen_parameter": 1.92, "slope_cm-1_per_GPa": 6.2, "kinetic_energy_and_motion": "O 96%; stretches Zn–O antisymmetrically"}, {"frequency_cm-1": 451, "symmetry": "B2g", "allowed_in": "Raman", "gruneisen_parameter": 1.09, "slope_cm-1_per_GPa": 3.5, "kinetic_energy_and_motion": "O 97%; bends ZnO₅ groups"}, {"frequency_cm-1": 454, "symmetry": "B1u", "allowed_in": "infrared", "gruneisen_parameter": 1.79, "slope_cm-1_per_GPa": 5.8, "kinetic_energy_and_motion": "O 98%; stretches Tb–O"}, {"frequency_cm-1": 459, "symmetry": "B1g", "allowed_in": "Raman", "gruneisen_parameter": 1.53, "slope_cm-1_per_GPa": 5.1, "kinetic_energy_and_motion": "O 99%; stretches Zn–O antisymmetrically"}, {"frequency_cm-1": 466, "symmetry": "Ag", "allowed_in": "Raman", "gruneisen_parameter": 0.93, "slope_cm-1_per_GPa": 3.1, "kinetic_energy_and_motion": "O 97%; bends ZnO₅ groups"}, {"frequency_cm-1": 473, "symmetry": "B3g", "allowed_in": "Raman", "gruneisen_parameter": 1.63, "slope_cm-1_per_GPa": 5.5, "kinetic_energy_and_motion": "O 99%; stretches Zn–O antisymmetrically"}, {"frequency_cm-1": 478, "symmetry": "B3u", "allowed_in": "infrared", "gruneisen_parameter": 1.33, "slope_cm-1_per_GPa": 4.6, "kinetic_energy_and_motion": "O 99%; stretches Tb–O"}, {"frequency_cm-1": 500, "symmetry": "B2g", "allowed_in": "Raman", "gruneisen_parameter": 1.74, "slope_cm-1_per_GPa": 6.2, "kinetic_energy_and_motion": "O 94%; stretches Zn–O antisymmetrically"}, {"frequency_cm-1": 502, "symmetry": "B1u", "allowed_in": "infrared", "gruneisen_parameter": 0.88, "slope_cm-1_per_GPa": 3.2, "kinetic_energy_and_motion": "O 96%; bends ZnO₅ groups"}, {"frequency_cm-1": 516, "symmetry": "Ag", "allowed_in": "Raman", "gruneisen_parameter": 1.56, "slope_cm-1_per_GPa": 5.8, "kinetic_energy_and_motion": "O 97%; stretches Zn–O antisymmetrically"}, {"frequency_cm-1": 533, "symmetry": "B2g", "allowed_in": "Raman", "gruneisen_parameter": 1.28, "slope_cm-1_per_GPa": 4.9, "kinetic_energy_and_motion": "O 93%; stretches Zn–O"}, {"frequency_cm-1": 544, "symmetry": "B3u", "allowed_in": "infrared", "gruneisen_parameter": 1.55, "slope_cm-1_per_GPa": 6.0, "kinetic_energy_and_motion": "O 96%; stretches Zn–O"}, {"frequency_cm-1": 562, "symmetry": "B3u", "allowed_in": "infrared", "gruneisen_parameter": 1.3, "slope_cm-1_per_GPa": 5.3, "kinetic_energy_and_motion": "O 99%; bends ZnO₅ groups"}, {"frequency_cm-1": 574, "symmetry": "B2g", "allowed_in": "Raman", "gruneisen_parameter": 1.25, "slope_cm-1_per_GPa": 5.2, "kinetic_energy_and_motion": "O 99%; bends ZnO₅ groups"}, {"frequency_cm-1": 579, "symmetry": "B1u", "allowed_in": "infrared", "gruneisen_parameter": 1.4, "slope_cm-1_per_GPa": 5.8, "kinetic_energy_and_motion": "O 98%; stretches Zn–O"}, {"frequency_cm-1": 584, "symmetry": "B2g", "allowed_in": "Raman", "gruneisen_parameter": 1.4, "slope_cm-1_per_GPa": 5.9, "kinetic_energy_and_motion": "O 97%; stretches Zn–O"}, {"frequency_cm-1": 585, "symmetry": "B1u", "allowed_in": "infrared", "gruneisen_parameter": 1.43, "slope_cm-1_per_GPa": 6.0, "kinetic_energy_and_motion": "O 96%; stretches Zn–O"}, {"frequency_cm-1": 599, "symmetry": "B3u", "allowed_in": "infrared", "gruneisen_parameter": 1.28, "slope_cm-1_per_GPa": 5.5, "kinetic_energy_and_motion": "O 99%; stretches Zn–O"}, {"frequency_cm-1": 601, "symmetry": "Ag", "allowed_in": "Raman", "gruneisen_parameter": 1.36, "slope_cm-1_per_GPa": 5.9, "kinetic_energy_and_motion": "O 99%; stretches Zn–O symmetrically"}], "bulk_modulus_GPa": 139, "percent_change_of_axes_for_1_percent_of_volume": {"a": 0.32, "b": 0.29, "c": 0.4}}, "ground_state": {"method": "r²SCAN", "program": "our DFT code", "energy_above_hull_meV_per_atom": 0, "magnetic_order_without_4f_moments": "none"}, "notes_on_the_results": {"notes": ["A separate calculation of its harmonic spectrum, by frozen waves, found no imaginary mode at its own wavevectors."]}, "run_times": {"this_property": ["Our DFT code, r²SCAN relaxation in a fixed cell, 6 runs (36 atoms, 80 k-points): from 33 s (3 steps) to 50 s (5 steps) on 16 vCPUs (AMD EPYC), summing to 4.0 min.", "Our DFT code, r²SCAN DFPT Γ-point phonons with their ground state, 3 runs (36 atoms, 16 k-points): 14 to 15 min each on 16 vCPUs (Intel Xeon), summing to 43 min.", "Together these used 12 vCPU-hours."]}}